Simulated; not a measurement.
{"formula": "Nb3Te4", "space_group": "P6_3/m", "property": "plasma frequency and Fermi velocity", "method": {"name": "r²SCAN+rVV10", "program": "The DFT code and BoltzTraP2 26.3.1", "known_error": "In our tests on 28 metals, its plasma frequencies missed the measured ones by 13% in the median and were mostly too high, most of all in the magnets Fe and FeSn, at 1.7 and 2.6 times the measured."}, "notes": ["BoltzTraP2 interpolated the bands from 182 irreducible k-points. The sums over the Fermi surface are at 300 K, without spin–orbit coupling. The plasma frequency is Drude's, unscreened. All electrons are taken to have one mean free path λ, which isn't calculated. Correlations that make electrons heavier are left out."], "caution": "Some of these results are doubtful; see the notes after them.", "values": {"plasma_frequency_eV": 1.61, "rms_fermi_velocity_1e5_m_per_s": 2.19, "resistivity_times_mean_free_path_1e-16_ohm_m2": 48.8, "lowest_plasma_frequency_eV": 0.5, "highest_plasma_frequency_eV": 2.7, "resistivity_times_mean_free_path_along_best_axis_1e-16_ohm_m2": 17.9, "resistivity_times_mean_free_path_along_worst_axis_1e-16_ohm_m2": 352}, "structure": {"cell": {"a": 10.732, "c": 3.65}, "sites": [["Nb", "6h", 0.4889, 0.1019, 0.25], ["Te", "2c", "1/3", "2/3", 0.25], ["Te", "6h", 0.3368, 0.2723, 0.25]], "relaxed_in": "r²SCAN+rVV10", "starting_structure": "a measured one from the Crystallography Open Database"}, "ground_state": {"method": "r²SCAN+rVV10", "program": "dft", "energy_above_hull_meV_per_atom": 0, "magnetic_order": "none"}, "notes_on_the_results": {"notes": ["The plasma frequency is 0.50 eV in the ab plane and 2.70 along c, with a root mean square of 1.61.", "The resistivity times λ is 352 × 10⁻¹⁶ Ω m² in the ab plane and 17.9 along c, with a harmonic mean of 48.8.", "Its free electrons move almost only along one direction. Such a metal often opens a gap by a Peierls distortion, which needs a larger cell or less symmetry than the relaxation allows.", "The remaining notes are on the crystal's structure and ground state.", "Learned potentials relaxed some other structures of this formula and put them higher, and DFT didn't calculate them, so one may still be lower."]}, "run_times": {"this_property": ["r²SCAN+rVV10 single point with band energies, 5 runs (14 atoms, 176 k-points): from 23 s (bands at 35 k-points) to 69 s (bands at 320 k-points) on 16 vCPUs, summing to 3.8 min.", "BoltzTraP2, band interpolation and Boltzmann transport, 3 runs (14 atoms, 6 bands): from 3 s (80 irreducible k-points) to 4 s (182 irreducible k-points) on 4 vCPUs (Intel Xeon), summing to 11 s.", "Together these used 62 vCPU-minutes."]}}